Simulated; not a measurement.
{"formula": "Ba2Sr3In2", "space_group": "C2/m", "property": "magnetic moments under pressure", "method": {"name": "r²SCAN, from cells of slightly less and more volume with the shape and atoms relaxed, at 0 K", "program": "dft", "known_error": "In our tests of r²SCAN on three strongly magnetic metals, the net moment's fall with pressure was within 12% of the measured one in two of them, but three times too small in YFe₂, and in 29 crystals whose d ln m/d ln V was 1 or more, another meta-GGA found no magnetic order in half, and typically differed by a factor of two in the rest."}, "caution": "Some of these results are doubtful; see the notes after them.", "structure": {"cell": {"a": 11.877, "b": 5.665, "c": 9.868, "beta": 109.3}, "sites": [["Ba", "4i", 0.3693, 0, 0.1942], ["Sr", "2a", 0, 0, 0], ["Sr", "4i", 0.1363, 0, 0.4229], ["In", "4i", 0.3183, 0, 0.7858]], "relaxed_in": "r²SCAN", "starting_structure": "a calculated one from the Alexandria database"}, "values": {"log_moment_slope_with_log_volume": null, "hydrostatic_bulk_modulus_GPa": 11.9}, "ground_state": {"method": "r²SCAN", "program": "dft", "energy_above_hull_meV_per_atom": 48, "magnetic_order": "ferrimagnetic"}, "notes_on_the_results": {"notes": ["With 2% less and more volume (steps of 0.02 in ln V), and the shape and atoms relaxed, in the same magnetic order, the pressure changes by +0.23 and −0.24 GPa, which is a bulk modulus of 11.9 GPa. Each 1% of volume changes a by 1.37%, b by −0.30% and c by −0.07%, and the angles too.", "The integral of the spin density's size, which is 0.18 μB per atom, changes by −6.87% when squeezed and by +20.82% when stretched. Those make no single slope, as where the spin state changes. The squeezed side alone gives a d ln m/d ln V of 3.44 and the stretched side 10.41, and neither counts as a result.", "Its elastic constants give a hydrostatic bulk modulus of 13.2 GPa instead, so the modulus and any slopes are rough.", "The remaining notes are on the crystal's structure and ground state.", "DFT often gives a metal weak moments that the real one lacks, so this one's may not be real."]}, "run_times": {"this_property": ["r²SCAN relaxation in a fixed cell, 9 runs (7 atoms, 324 k-points, spin-polarised): from 33 s (3 steps) to 2.8 min (4 steps) on 16 vCPUs, summing to 17 min."]}}